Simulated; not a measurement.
{"formula": "Rb2GeO3", "space_group": "P2_1/c", "property": "relaxed structure and formation energy", "method": {"name": "r²SCAN", "program": "dft", "known_error": "On oxides and halides in our tests, it missed measured formation enthalpies by 0.07 eV per atom and volumes by 1% on average. Its competing phases and elements may have used any of our builds. Put on one zero, their energies agreed within 0.13 meV per atom in nine of ten, but about one magnetic run in fifty ended in another state."}, "notes": ["A learned potential took the relaxation's first steps, and DFT finished it. No distortion of lower symmetry was looked for, except any that an order of spins or orbitals brings, so the crystal may be unstable against one.", "The hull is built from a list of measured and predicted phases of these elements, in the same method. Most of those were relaxed by a learned potential and then loosely by DFT, which in a few left the potential's cell as it was.", "A label such as Rb1 counts that element's sites, in the structure's order.", "The formation energy is relative to bcc Rb, diamond Ge and O₂ molecules.", "The gap in r²SCAN is typically 20 to 30% too narrow, by our tests."], "values": {"formation_energy_eV_per_atom": -1.894, "energy_above_hull_meV_per_atom": 0, "cohesive_energy_eV_per_atom": 4.21, "band_gap_eV": 3.77, "gap_is_direct": true, "least_direct_gap_eV": 3.77, "density_g_per_cm3": 4.03, "volume_Å3_per_atom": 20.01, "magnetic_order": "none", "dimensions_of_bonding": 3, "is_polar": false, "nearest_neighbours_Å": {"Ge–O": 1.72, "Rb–O": 2.72}, "neighbours": {"Rb1": "6 O at 2.84 to 3.05 Å", "Rb2": "6 O (5 at 2.84 to 2.94 and 1 at 3.43 Å)", "Rb3": "6 O at 2.77 to 3.12 Å [1 more O at 3.65 Å]", "Rb4": "6 O (5 at 2.72 to 3.08 and 1 at 3.61 Å), 1 Ge at 3.44 Å and 1 Rb at 3.62 Å [1 more O at 4.05 Å]", "Rb5": "6 O at 2.72 to 3.00 Å [1 more O at 3.58 Å]", "Rb6": "7 O at 2.93 to 3.66 Å and 2 Rb at 3.57 and 3.67 Å [1 more O at 3.87 Å]", "Ge1, Ge2 and Ge3": "4 O at 1.72 to 1.82 Å [GeO₄ tetrahedron, angles 104 to 119°]", "O1 and O5": "1 Ge at 1.72 to 1.73 Å and 5 Rb at 2.72 to 3.43 Å", "O2 and O6": "1 Ge at 1.73 Å and 5 Rb at 2.84 to 3.03 Å", "O3": "2 Ge at 1.81 and 1.82 Å (129° apart) and 4 Rb (2 at 2.97 to 3.05 and 2 at 3.61 to 3.66 Å)", "O4": "1 Ge at 1.73 Å and 6 Rb (4 at 2.90 to 3.06 and 2 at 3.58 to 3.59 Å)", "O7 and O9": "2 Ge at 1.81 Å (128 to 130° apart) and 2 Rb at 2.77 to 3.00 Å", "O8": "1 Ge at 1.72 Å and 4 Rb at 2.72 to 3.32 Å"}, "shortest_distances_of_other_pairs_Å": {"Ge–Ge": 3.25, "Rb–Ge": 3.42, "Rb–Rb": 3.56}, "lowest_mixture_of_other_formulas": [{"formula": "Rb6Ge2O7", "space_group": "P2_1/c", "share_of_atoms": 0.625, "formation_energy_eV_per_atom": -1.837, "structure_is_from": "the Materials Project"}, {"formula": "Rb2Ge2O5", "space_group": "C2/c", "share_of_atoms": 0.375, "formation_energy_eV_per_atom": -1.907, "structure_is_from": "OQMD"}], "energy_above_that_mixture_meV_per_atom": -31}, "measured": ["Measured at an unlisted temperature: a = 6.630 Å, b = 13.468 Å, c = 16.666 Å and β = 107.47° (Zeitschrift für Naturforschung B 56, 1245, 2001; COD 7222595). The relaxed volume is 1.5% larger. In the measured cell, the relaxed fractional coordinates put every atom within 0.05 Å of its measured place.", "Measured: volume 19.72 Å³/atom (diffraction)."], "structure": {"cell": {"a": 6.669, "b": 13.523, "c": 16.736, "beta": 107.34}, "sites": [["Rb", "4e", 0.0206, 0.1166, 0.4178], ["Rb", "4e", 0.1103, 0.1164, 0.8592], ["Rb", "4e", 0.1119, 0.6991, 0.3014], ["Rb", "4e", 0.2719, 0.5866, 0.5282], ["Rb", "4e", 0.3456, 0.5052, 0.7787], ["Rb", "4e", 0.4238, 0.6435, 0.9968], ["Ge", "4e", 0.1686, 0.1171, 0.6342], ["Ge", "4e", 0.2693, 0.1522, 0.0997], ["Ge", "4e", 0.4677, 0.2468, 0.2853], ["O", "4e", 0.0687, 0.582, 0.8533], ["O", "4e", 0.0987, 0.0615, 0.1133], ["O", "4e", 0.116, 0.235, 0.5801], ["O", "4e", 0.2747, 0.7289, 0.6588], ["O", "4e", 0.2875, 0.0395, 0.5798], ["O", "4e", 0.3032, 0.1943, 0.3361], ["O", "4e", 0.3451, 0.1395, 0.7379], ["O", "4e", 0.3904, 0.1329, 0.0237], ["O", "4e", 0.4748, 0.1714, 0.197]], "relaxed_in": "r²SCAN", "before_relaxation": {"source": "a measured one from the Crystallography Open Database", "space_group": "P2_1/c", "cell": {"a": 6.63, "b": 13.468, "c": 16.666, "beta": 107.47}, "sites": [["Rb", "4e", 0.0218, 0.1169, 0.4187], ["Rb", "4e", 0.1107, 0.116, 0.86], ["Rb", "4e", 0.1144, 0.6964, 0.301], ["Rb", "4e", 0.2729, 0.5873, 0.5283], ["Rb", "4e", 0.3443, 0.5056, 0.7791], ["Rb", "4e", 0.4227, 0.6441, 0.996], ["Ge", "4e", 0.1695, 0.1176, 0.6353], ["Ge", "4e", 0.2704, 0.1523, 0.1006], ["Ge", "4e", 0.4679, 0.2466, 0.2862], ["O", "4e", 0.0664, 0.5824, 0.8521], ["O", "4e", 0.0995, 0.0611, 0.1126], ["O", "4e", 0.118, 0.2358, 0.5827], ["O", "4e", 0.2752, 0.7299, 0.6571], ["O", "4e", 0.289, 0.0406, 0.5814], ["O", "4e", 0.3036, 0.1954, 0.3363], ["O", "4e", 0.3484, 0.1396, 0.7379], ["O", "4e", 0.3953, 0.1345, 0.0258], ["O", "4e", 0.4735, 0.171, 0.1986]]}}, "notes_on_the_results": {"notes": ["Through its 4 O, each Ge shares corners with 2 Ge (Ge–O–Ge 128 to 130°). That count leaves out Rb.", "Another structure of this formula, one built by analogy with a form of RbKGeO₃, in space group Pnma, lies 2 meV per atom below the crystal, which counts as a tie, and its volume is about 6% smaller.", "The relaxed crystal is itself among the listed phases, one from the Materials Project, and the Materials Project or the COD lists a sample in its space group.", "No moments survive from a start with parallel spins.", "The band gap is direct, at Γ. The valence bands are as high at the zone-boundary point k = (0, 0.5, 0.5), to within 0.01 eV. Here k is in the reciprocal axes of the conventional cell."]}, "run_times": {"relaxation_and_ground_state": ["The learned potential PET-MAD, first guess at the structure, which DFT may not use (72 atoms): 20 s on 4 vCPUs (AMD EPYC).", "r²SCAN single point, 2 runs (72 atoms): 28 s (8 k-points, spin-polarised) and 47 s (36 k-points) on 16 vCPUs (Intel Xeon).", "r²SCAN relaxation (72 atoms, 8 k-points, 6 steps): 35 s on 16 vCPUs (Intel Xeon).", "r²SCAN single point with band energies, 2 runs (72 atoms, 8 k-points): 54 s (bands at 26 k-points) and 56 s (bands at 28 k-points) on 16 vCPUs (Intel Xeon).", "Together these used 60 vCPU-minutes."]}}